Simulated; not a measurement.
{"formula": "CaMg12", "space_group": "I4/mmm", "property": "Bader charges", "method": {"name": "r²SCAN, with Bader's analysis of the density", "program": "our DFT code", "known_error": "In our tests on over 100 crystals, our DFT code's and VASP's mean charges of an element differed by 0.01 e in the median, and by about 0.3 e at most, in perchlorates, where our DFT code's match a calculation with all the electrons."}, "notes": ["Sites are numbered by element in the order of the structure's list, and are given only where an element's atoms differ by 0.05 e or more.", "A Bader charge is not an oxidation state: in a salt it's usually smaller, and in an alloy it also counts how the atoms share the space.", "Our own script averages the atoms' charges, and gives any maximum of the density on a bond between two like atoms of a non-metal or metalloid to those atoms.", "Electrons between the atoms, as in an electride, count as an atom's unless the density has a maximum there."], "structure": {"cell": {"a": 10.355, "c": 5.9}, "sites": [["Ca", "2a", 0, 0, 0], ["Mg", "8f", 0.25, 0.25, 0.25], ["Mg", "8i", 0.3531, 0, 0], ["Mg", "8j", 0.2853, 0.5, 0]], "relaxed_in": "r²SCAN", "starting_structure": "a calculated one, made by putting other elements into a structure from the Materials Project or the Crystallography Open Database and relaxing it with the learned potential PET-OMat"}, "values": {"mean_charges_e": {"Ca": 1.33, "Mg": 0.54}, "charges_of_unlike_sites_e": {"Mg1": 0.58, "Mg2": 0.48, "Mg3": 0.58}, "mean_basin_volumes_Å3": {"Ca": 17.9, "Mg": 18.2}, "electrons_outside_the_atoms_per_formula_unit": 7.85}, "ground_state": {"method": "r²SCAN", "program": "our DFT code", "energy_above_hull_meV_per_atom": 14, "magnetic_order": "none"}, "notes_on_the_results": {"notes": ["The density has maxima away from the nuclei, whose 7.85 electrons per formula unit belong to no atom.", "The basins leave out 25% of the cell, where the density is under 0.001 electrons per bohr³ or belongs to no atom."]}, "run_times": {"this_property": ["Our DFT code, r²SCAN single point with Bader charges (13 atoms, 320 k-points): 62 s on 4 vCPUs (AMD EPYC)."]}}